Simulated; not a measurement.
{"material": "amorphous Sb₂₅Te₆₆Se₉", "family": "chalcogenide glasses", "design": {"Ge": 0, "As": 0, "Sb": 25, "Si": 0, "Ga": 0, "chalcogens": {"Te": 88, "Se": 12}}, "nominal_atomic_percent": {"Sb": 25, "Te": 66.0, "Se": 9.0}, "method": "One small cell of this glass, which a learned potential quenched from the melt. r²SCAN-D3 in the DFT code relaxed the atoms without spin, in a cell whose volume the potential had set, and HSE06 was run on the result. A gap lies between a cell's highest filled and lowest empty levels at Γ. The gap without tail states leaves about four orbitals per hundred atoms out of each band. The formation energy is from the elements' crystals, with no correction. The quench is many orders of magnitude faster than any real melt's, and the glass has no hydrogen or pores, so a deposited film may be denser or lighter. This composition may crystallise or unmix when it is really melted. In tests r²SCAN-D3 lowered the potential's resting cells by 20 to 75 meV/atom, so the potential's structures are approximate. No glass with Sb and without Ge was compared with measurements. In such selenides this potential has given Sb four Se at 2.72 Å, where measured Ge–Ga–Sb–Se glasses have three at 2.58 Å, so this network may be its artefact.", "check_against_measurements": "None of these values has been checked against measurements.", "atoms_in_the_cell": {"Sb": 20, "Se": 7, "Te": 53}, "shows_crystalline_order": false, "formation_energy_ev_per_atom": 0.009, "r2scan_gap_ev": 0.27, "r2scan_gap_without_tail_states_ev": 0.791, "hse06_gap_ev": 0.38, "hse06_gap_without_tail_states_ev": 1.043, "relaxation": {"converged": true, "steps": 13, "energy_change_ev": -2.277, "largest_force_left_ev_per_angstrom": 0.06}, "structure_from_the_learned_potential": {"cubic_cell_side_angstrom": 13.963, "positions_angstrom": {"Sb": [[7.454, 11.583, 8.74], [7.592, 0.429, 5.414], [3.459, 4.888, 12.003], [10.069, 9.207, 10.265], [6.095, 9.805, 1.157], [2.319, 4.231, 7.774], [8.706, 6.917, 0.975], [2.305, 3.623, 1.985], [13.898, 8.319, 8.501], [8.57, 2.693, 8.69], [4.265, 0.823, 8.459], [12.86, 1.766, 6.152], [1.517, 12.896, 6.324], [3.267, 10.525, 8.973], [12.508, 13.021, 3.056], [9.441, 10.219, 3.665], [6.908, 5.191, 3.858], [3.322, 0.152, 13.55], [13.064, 5.213, 5.35], [8.218, 8.303, 6.656]], "Se": [[4.068, 3.265, 0.11], [9.516, 10.576, 6.307], [2.855, 2.693, 9.871], [6.222, 6.426, 1.662], [6.747, 9.075, 8.697], [8.645, 9.576, 0.516], [1.5, 1.66, 6.098]], "Te": [[1.112, 10.384, 1.043], [1.619, 9.011, 10.808], [7.787, 2.662, 1.287], [11.64, 7.862, 12.194], [13.518, 9.233, 3.867], [12.718, 2.175, 9.126], [12.671, 1.882, 3.126], [3.727, 12.603, 3.589], [3.596, 7.374, 13.521], [6.293, 2.566, 6.916], [12.736, 13.555, 0.138], [5.74, 5.63, 8.159], [9.855, 4.201, 6.556], [12.27, 10.571, 9.11], [5.476, 12.321, 6.85], [10.303, 1.866, 11.784], [9.442, 0.206, 7.653], [5.5, 8.617, 11.778], [6.462, 4.196, 11.198], [10.098, 6.858, 8.383], [1.753, 12.931, 9.227], [13.595, 4.786, 8.607], [5.98, 0.788, 10.733], [2.829, 11.313, 13.012], [12.64, 5.192, 2.454], [6.642, 10.181, 3.934], [9.399, 6.763, 3.819], [10.922, 5.302, 11.321], [3.292, 6.623, 9.193], [9.673, 12.975, 3.002], [2.515, 6.481, 2.305], [5.361, 6.84, 5.633], [9.474, 2.454, 4.378], [9.712, 11.704, 12.147], [13.82, 3.018, 13.739], [11.175, 13.427, 10.439], [0.561, 5.304, 12.369], [6.231, 12.649, 0.758], [4.294, 3.236, 4.113], [12.398, 7.871, 1.697], [1.747, 9.638, 6.705], [5.713, 1.164, 2.779], [8.381, 0.563, 13.472], [7.542, 6.707, 11.729], [5.745, 11.961, 11.048], [12.187, 10.909, 13.538], [12.642, 12.816, 6.239], [10.032, 4.246, 13.841], [1.819, 5.975, 5.18], [0.938, 0.997, 12.066], [3.153, 9.855, 2.946], [12.06, 7.882, 5.907], [1.94, 0.165, 2.088]]}}, "structure_relaxed_by_dft": {"cubic_cell_side_angstrom": 13.963, "positions_angstrom": {"Sb": [[7.439, 11.331, 8.588], [7.754, 0.26, 5.437], [3.548, 4.785, 12.087], [10.191, 9.224, 9.77], [6.06, 9.666, 1.257], [2.438, 4.345, 8.148], [8.878, 6.984, 0.92], [2.403, 3.29, 2.057], [0.016, 8.546, 8.062], [8.968, 2.691, 8.472], [4.252, 0.8, 8.439], [12.687, 2.06, 6.043], [1.586, 13.41, 6.589], [3.392, 10.578, 8.721], [12.501, 12.888, 3.252], [9.245, 10.074, 3.685], [6.872, 5.26, 3.652], [3.588, 0.068, 13.334], [13.044, 5.401, 5.284], [7.984, 8.066, 6.569]], "Se": [[4.214, 3.182, 0.194], [9.327, 10.429, 6.443], [2.799, 2.656, 10.039], [6.3, 6.533, 1.393], [6.48, 8.933, 8.557], [8.656, 9.711, 0.755], [1.334, 2.108, 6.236]], "Te": [[1.2, 10.654, 1.208], [1.702, 8.692, 10.414], [8.058, 2.161, 1.601], [12.003, 7.927, 11.544], [12.962, 9.424, 3.444], [12.447, 2.624, 9.002], [12.939, 1.765, 2.989], [3.475, 12.991, 3.708], [3.309, 7.331, 13.39], [6.449, 2.384, 7.014], [12.327, 13.343, 0.442], [6.101, 5.174, 8.601], [9.536, 4.361, 6.175], [12.486, 10.716, 9.034], [5.317, 12.364, 6.931], [9.868, 2.057, 11.811], [9.572, 0.071, 7.624], [5.592, 8.565, 12.123], [6.744, 4.471, 11.337], [10.207, 6.788, 8.151], [1.946, 12.898, 9.502], [13.662, 5.092, 8.708], [6.023, 0.55, 10.649], [2.685, 11.325, 12.911], [12.619, 5.102, 2.468], [6.475, 10.173, 4.067], [9.321, 6.713, 3.782], [10.781, 5.437, 11.621], [3.609, 6.792, 9.333], [9.672, 12.882, 3.178], [2.434, 6.616, 2.517], [5.414, 6.42, 5.764], [9.534, 2.29, 4.238], [9.894, 11.712, 11.819], [13.899, 3.001, 13.727], [11.46, 13.853, 10.901], [0.737, 5.348, 12.474], [6.065, 12.616, 0.866], [4.236, 3.088, 4.274], [12.27, 7.704, 1.381], [1.747, 10.056, 6.395], [5.534, 0.952, 3.033], [8.028, 0.335, 13.403], [7.991, 6.934, 11.804], [5.841, 11.718, 11.022], [12.014, 10.791, 13.382], [12.711, 13.234, 6.637], [9.734, 4.056, 0.098], [1.806, 6.123, 5.238], [0.916, 0.893, 12.276], [3.047, 9.433, 2.842], [11.851, 8.031, 5.736], [1.948, 0.255, 1.777]]}}, "run_times": ["a learned potential's quench at 0.5 K/ps in LAMMPS, 4 melts to a run, 4 runs (400 atoms): 3,754 to 7,328 s each on 4 vCPUs (AMD EPYC, Intel Xeon).", "a learned potential's quench of 6 small cells in LAMMPS (80 atoms): 258 s on 4 vCPUs (AMD EPYC).", "r²SCAN-D3 relaxation, 6 runs (79 to 82 atoms): 245 to 904 s each on 16 vCPUs (AMD EPYC, Intel Xeon).", "r²SCAN-D3 single point, 6 runs (79 to 82 atoms): 11 to 19 s each on 16 vCPUs (AMD EPYC, Intel Xeon).", "HSE06 single point, 6 runs (79 to 82 atoms): 32 to 77 s each on 16 vCPUs (AMD EPYC, Intel Xeon)."]}